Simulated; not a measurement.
{"formula": "Ba6TlSb2I3", "space_group": "C2/m", "property": "magnetic ground state among collinear orders", "method": {"name": "r²SCAN+rVV10", "program": "dft", "known_error": "On insulators without a U in our tests, it told rightly whether a magnet has a net moment or is an antiferromagnet in 124 of 135, missed measured ordered moments by 0.4 μB on average, and gave an order to 9 of 22 that really have none. Its competing phases and elements may have used any of our builds. Put on one zero, their energies agreed within 0.13 meV per atom in nine of ten, but about one magnetic run in fifty ended in another state."}, "notes": ["The moments are spins alone, and a site's is that within a sphere whose radius is about 0.4 of its atom's shortest bond.", "A label such as Ba1 counts that element's sites, in the structure's order.", "The values with spin–orbit coupling rest on a further run, with no atom moved and the spins started along c. All the others leave it out."], "caution": "Some of these results are doubtful; see the notes after them.", "values": {"magnetic_order": "antiferromagnetic", "kind_of_order_is_decided_in_this_method": true, "net_moment_μB_per_formula_unit": 0.0, "site_moments_μB": {"Ba1": [0.05, -0.05], "Tl": [0.47, -0.47]}, "with_spin_orbit": {"sizes_of_spin_moments_μB": {"Tl": 0.4}}, "without_it_on_the_same_k_points": {"sizes_of_spin_moments_μB": {"Tl": 0.47}}, "list_of_orders": [{"order": "the ground state's order (spins opposed in all of the Tl–Tl pairs at 5.03 Å, all at 10.13 Å and half at 11.25 Å)", "energy_meV_per_magnetic_atom": -67}, {"order": "spins opposed in all of the Tl–Tl pairs at 5.03 Å, none at 10.13 Å and half at 11.25 Å", "energy_meV_per_magnetic_atom": -66}, {"order": "parallel spins", "energy_meV_per_magnetic_atom": 0}, {"order": "spins opposed in none of the Tl–Tl pairs at 5.03 Å, all at 10.13 Å and none at 11.25 Å", "energy_meV_per_magnetic_atom": 2.5}]}, "structure": {"cell": {"a": 22.061, "b": 4.97, "c": 10.215, "beta": 104.31}, "sites": [["Ba", "4i", 0.1613, 0, 0.0995], ["Ba", "4i", 0.1745, 0, 0.566], ["Ba", "4i", 0.4955, 0, 0.7573], ["Tl", "2a", 0, 0, 0], ["Sb", "4i", 0.3354, 0, 0.6682], ["I", "2c", 0, 0, 0.5], ["I", "4i", 0.331, 0, 0.1676]], "relaxed_in": "r²SCAN+rVV10", "starting_structure": "a calculated one from the Alexandria database"}, "ground_state": {"method": "r²SCAN+rVV10", "program": "dft", "energy_above_hull_meV_per_atom": 41}, "notes_on_the_results": {"notes": ["By their coarse meshes of k-points, the list's energies can be several meV off.", "Spins are opposed in all of the Tl–Tl pairs at 4.97 Å. The spins form alternating (1 1 −1) layers, 4.4 Å apart.", "This is the lowest state found from seven collinear starts. The list's distances and energies, per Tl, are from rougher runs with fewer k-points, on the structure relaxed from parallel spins. With the two compared states relaxed and with the full k-points, this state lies 86 meV per Tl below parallel spins. The list leaves out further states, from +3.0 up.", "The ground state's band edges weren't searched for again with spin–orbit coupling, so its gap with that may be too wide.", "In r²SCAN+rVV10, a gap as narrow as this crystal's is often half the real one, or less."]}}